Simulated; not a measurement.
{"formula": "CaMgAg2", "space_group": "R-3m", "property": "orbital make-up of the electronic states", "method": {"name": "r²SCAN, with Löwdin's projections of the states", "program": "our DFT code", "known_error": "In our tests on 61 crystals, our DFT code and VASP agreed within 0.05 eV on a centre and 1 point on a share nine times in ten, but another choice of orbitals often changes a share by 10 to 60% of itself, and typically moves a centre by 0.1 eV, or by 0.3 for an early metal's d and 0.7 for a metal's p."}, "notes": ["Our DFT code projects the states on free atoms' orbitals, made orthogonal by Löwdin's method, and our own script averages over energy, so counts and shares are approximate.", "A shell's centre is the mean energy of the middle 80% of its filled states, over all its element's atoms, and its marks are the means around their 10% and 90% points. Its count includes its share of the bonds, so a formally empty shell has one too.", "Energies are from the Fermi level, and states are counted down to −12 eV. A shell may have gaps between its marks, so its centre is a mean and needn't be a level. Weight in a distant band can pull a mark far out, and the centre too.", "Densities of states are of both spins, and are converged to about 5%, except beside narrow peaks and in dips. Those at the Fermi level are averaged over about 0.1 eV, so beside a steep edge they take in its tail.", "The empty d shell of Ca is projected on for the shares, and not for the counts.", "The d shell of Ca is wide enough to take in part of the neighbours' states, so its weight at the Fermi level can be too high."], "caution": "Some of these results are doubtful; see the notes after them.", "structure": {"cell": {"a": 4.754, "c": 14.009}, "sites": [["Ca", "3a", 0, 0, 0], ["Mg", "3b", 0, 0, 0.5], ["Ag", "6c", 0, 0, 0.2153]], "relaxed_in": "r²SCAN", "starting_structure": "a calculated one from the Alexandria database"}, "values": {"filled_shells": {"Ag 4d": {"electrons_per_atom": 9.9, "centre_eV": -5.17, "lower_mark_eV": -5.7, "upper_mark_eV": -4.5}}, "states_at_the_fermi_level_per_eV_per_atom": 0.46, "mean_states_per_eV_per_atom_in_ranges_from_the_fermi_level": {"−1.5 to 0 eV": 0.35, "−0.3 to 0 eV": 0.44, "0 to 0.3 eV": 0.5, "0 to 1.5 eV": 0.47}, "shares_at_the_fermi_level_percent": {"Ca 3d": 30, "Ag 4d": 3, "the rest": 67}, "states_at_the_fermi_level_per_eV_per_atom_of_its_element": {"Ca 3d": 0.55, "Ag 4d": 0.028}}, "ground_state": {"method": "r²SCAN", "program": "our DFT code", "energy_above_hull_meV_per_atom": 37, "magnetic_order": "none"}, "notes_on_the_results": {"notes": ["Within 1.5 eV of the Fermi level the density of states, per eV and atom and averaged over about 0.1 eV, is highest (0.54) at +1.40 eV. Within 1.5 eV of the Fermi level it is lowest (0.31) at −1.20 eV.", "The rest of the states lies in shells that aren't named, such as most elements' outer s, or in no orbital, as between the atoms. At the Fermi level it is so large that the named shells are a poor description. Most metals' empty p shells aren't projected on, so their neighbours' counts and shares take in part of that weight."]}, "run_times": {"this_property": ["Our DFT code, r²SCAN single point with density of states, 2 runs (4 atoms, 9×9×9 k-mesh, 17×17×17 k-mesh for the density of states): 23 to 26 s each on 4 vCPUs (AMD EPYC).", "Of these, the runs added for the analysis of the shells (methods run: r²SCAN) used 92 vCPU-seconds.", "Of these, the runs added for the analysis of the Fermi level (methods run: r²SCAN) used 1.7 vCPU-minutes.", "A calculation may also rest on runs that weren't added for it."]}}